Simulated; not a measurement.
{"series": "A molecule breaks one of a surface atom's bonds (the proton's relay: none; the surface: amorphous SiO₂ with 4.1 F per nm²; the site: 1; the bond: to *O (a back bond); the atom's end groups: F₃; the atom's bonds to the solid: 1; the earlier steps: 2 × HF)", "what_changes": "the etchant", "about": "These values are gathered from the members' own records, and the series may have further members that aren't given here. A pair of members is compared in the methods that have both. The methods disagree on it if two put it in opposite orders, each by more than any stated margin, and it's otherwise too close to tell if one is within that margin. Signs are counted likewise. A percentage is null where the mean size is within the margin. Agreement between methods doesn't show that they're right.", "quantities": [{"quantity": "the barrier from the lowest earlier minimum on the surface to the saddle, in eV", "methods_and_checks": [{"for": ["CF₄", "CHF₃", "CH₃F", "COF₂", "ClF₃", "FNO", "HCl", "HF", "H₂O"], "about": "Plane-wave PAW DFT on slabs in VASP 6.6.1, with no zero-point terms. A learned potential proposed the structures, r²SCAN+rVV10 converged them, and any other method is a single point on those. Where 17 saddles from the same search were set against experiments, mostly for small molecules on silicon and metals, r²SCAN+rVV10's energy from the gas was off by 0.38 eV on average (70% of their mean size), and too low in 16. Against seven measured activation energies of eliminations from silanes, halodisilanes and germanes in the gas, r²SCAN+rVV10 with zero-point terms was off by 0.18 eV on average (8%), and missed our mark on the changes between like reactions (0.28 eV off, or about 100% of their mean size). On those molecules ωB97M-V (7%) and CCSD(T) (5%) met our marks. The highest step of one atom's removal didn't predict the measured activation energies of eight whole etches of Si and SiO₂, and missed our mark. Three of those, all by halogens or their atoms, had a stage for which no path to a stable product was found, and the other five were off by 0.8 eV on average (about 80%). These checks, and any counts of repeated searches, are from calculations in our DFT code, another code. The quickest 26 of 28 steps that were searched afresh in both codes had the same sort of outcome, though in one a search found only a part of the path. Their r²SCAN+rVV10 barriers and other energies differed by a mean 0.018 eV (under 2%), and by at most 0.05 eV but for two reaction energies (0.13 and 0.28 eV), whose searches probably found different products. The other 2 weren't compared. RPBE has no dispersion term, so can put a state that dispersion binds, as it does a large adsorbed molecule, far too high. The methods' agreement is therefore also counted without it. A value “on a cluster” is a hybrid's on the slab, corrected to the named method on a cluster that is cut from it, and so isn't independent of that hybrid's."}, {"for": ["F₂", "NF₃"], "about": "Plane-wave PAW DFT on slabs in VASP 6.6.1, with no zero-point terms. A learned potential proposed the structures, r²SCAN+rVV10 converged them, and any other method is a single point on those. Where 17 saddles from the same search were set against experiments, mostly for small molecules on silicon and metals, r²SCAN+rVV10's energy from the gas was off by 0.38 eV on average (70% of their mean size), and too low in 16. Against seven measured activation energies of eliminations from silanes, halodisilanes and germanes in the gas, r²SCAN+rVV10 with zero-point terms was off by 0.18 eV on average (8%), and missed our mark on the changes between like reactions (0.28 eV off, or about 100% of their mean size). On those molecules ωB97M-V (7%) and CCSD(T) (5%) met our marks. The highest step of one atom's removal didn't predict the measured activation energies of eight whole etches of Si and SiO₂, and missed our mark. Three of those, all by halogens or their atoms, had a stage for which no path to a stable product was found, and the other five were off by 0.8 eV on average (about 80%). These checks, and any counts of repeated searches, are from calculations in our DFT code, another code. The quickest 26 of 28 steps that were searched afresh in both codes had the same sort of outcome, though in one a search found only a part of the path. Their r²SCAN+rVV10 barriers and other energies differed by a mean 0.018 eV (under 2%), and by at most 0.05 eV but for two reaction energies (0.13 and 0.28 eV), whose searches probably found different products. The other 2 weren't compared. RPBE has no dispersion term, so can put a state that dispersion binds, as it does a large adsorbed molecule, far too high. The methods' agreement is therefore also counted without it."}], "members": [{"member": "CF₄", "note": "Its own record lists a doubt.", "r²SCAN+rVV10": 3.48, "CCSD(T) on a cluster": 3.88, "HSE06-D3(BJ)": 3.83, "rev-vdW-DF2": 3.46, "RPBE": 4.2, "ωB97M-V on a cluster": 3.69}, {"member": "CHF₃", "note": "Its own record lists a doubt.", "r²SCAN+rVV10": 2.92, "CCSD(T) on a cluster": 3.37, "HSE06-D3(BJ)": 3.33, "rev-vdW-DF2": 2.95, "RPBE": 3.69, "ωB97M-V on a cluster": 3.2}, {"member": "CH₃F", "note": "Its own record lists a doubt.", "r²SCAN+rVV10": 2.69, "CCSD(T) on a cluster": 3.1, "HSE06-D3(BJ)": 3.05, "rev-vdW-DF2": 2.74, "RPBE": 3.6, "ωB97M-V on a cluster": 2.92}, {"member": "COF₂", "note": "Its own record lists a doubt.", "r²SCAN+rVV10": 2.15, "CCSD(T) on a cluster": 2.68, "HSE06-D3(BJ)": 2.6, "rev-vdW-DF2": 2.23, "RPBE": 3.32, "ωB97M-V on a cluster": 2.54}, {"member": "ClF₃", "note": "Its own record lists a doubt.", "r²SCAN+rVV10": 1.11, "CCSD(T) on a cluster": 1.41, "HSE06-D3(BJ)": 1.38, "rev-vdW-DF2": 1.25, "RPBE": 2.25, "ωB97M-V on a cluster": 1.36}, {"member": "FNO", "note": "Its own record lists a doubt.", "r²SCAN+rVV10": 0.47, "CCSD(T) on a cluster": 0.62, "HSE06-D3(BJ)": 0.73, "rev-vdW-DF2": 0.6, "RPBE": 1.22, "ωB97M-V on a cluster": 0.67}, {"member": "F₂", "note": "No path was found. A search for the etchant's first reaction there has a record of its own."}, {"member": "HCl", "note": "Its own record lists a doubt.", "r²SCAN+rVV10": 1.34, "CCSD(T) on a cluster": 1.72, "HSE06-D3(BJ)": 1.47, "rev-vdW-DF2": 1.34, "RPBE": 1.76, "ωB97M-V on a cluster": 1.56}, {"member": "HF", "note": "Its own record lists a doubt.", "r²SCAN+rVV10": 1.09, "HSE06-D3(BJ)": 1.22, "rev-vdW-DF2": 1.1, "RPBE": 1.37}, {"member": "H₂O", "note": "Its own record lists a doubt.", "r²SCAN+rVV10": 1.14, "CCSD(T) on a cluster": 1.41, "HSE06-D3(BJ)": 1.25, "rev-vdW-DF2": 1.13, "RPBE": 1.58, "ωB97M-V on a cluster": 1.28}, {"member": "NF₃", "note": "No path was found."}], "agreement": {"margin": 0.03, "all methods but CCSD(T) on a cluster and RPBE and ωB97M-V on a cluster": {"on_each_member's_sign": {"agree": 9, "disagree": 0}, "on_each_pair's_order": {"agree": 33, "disagree": 0, "too_close_to_tell": 3}}, "all methods": {"on_each_member's_sign": {"agree": 9, "disagree": 0}, "on_each_pair's_order": {"agree": 32, "disagree": 1, "too_close_to_tell": 3}}, "HSE06-D3(BJ) against r²SCAN+rVV10": {"on_each_member's_sign": {"agree": 9, "disagree": 0}, "on_each_pair's_order": {"agree": 33, "disagree": 0, "too_close_to_tell": 3}, "mean_difference": 0.274, "mean_absolute_difference_as_percent_of_the_mean_size": 15.1, "mean_absolute_difference_in_changes_between_members_as_percent_of_their_mean_size": 12.7}, "rev-vdW-DF2 against r²SCAN+rVV10": {"on_each_member's_sign": {"agree": 9, "disagree": 0}, "on_each_pair's_order": {"agree": 33, "disagree": 0, "too_close_to_tell": 3}, "mean_difference": 0.0456, "mean_absolute_difference_as_percent_of_the_mean_size": 2.9, "mean_absolute_difference_in_changes_between_members_as_percent_of_their_mean_size": 5.8}, "RPBE against r²SCAN+rVV10": {"on_each_member's_sign": {"agree": 9, "disagree": 0}, "on_each_pair's_order": {"agree": 33, "disagree": 1, "too_close_to_tell": 2}, "mean_difference": 0.733, "mean_absolute_difference_as_percent_of_the_mean_size": 40.3, "mean_absolute_difference_in_changes_between_members_as_percent_of_their_mean_size": 30.9}, "CCSD(T) on a cluster against r²SCAN+rVV10": {"on_each_member's_sign": {"agree": 8, "disagree": 0}, "on_each_pair's_order": {"agree": 27, "disagree": 0, "too_close_to_tell": 1}, "mean_difference": 0.361, "mean_absolute_difference_as_percent_of_the_mean_size": 18.9, "mean_absolute_difference_in_changes_between_members_as_percent_of_their_mean_size": 11.0}, "ωB97M-V on a cluster against r²SCAN+rVV10": {"on_each_member's_sign": {"agree": 8, "disagree": 0}, "on_each_pair's_order": {"agree": 27, "disagree": 0, "too_close_to_tell": 1}, "mean_difference": 0.24, "mean_absolute_difference_as_percent_of_the_mean_size": 12.5, "mean_absolute_difference_in_changes_between_members_as_percent_of_their_mean_size": 6.4}}}, {"quantity": "the largest rise on the whole way from the reactants to the products, any desorption included, in eV", "methods_and_checks": [{"for": ["CF₄", "CHF₃", "CH₃F", "COF₂", "ClF₃", "FNO", "HCl", "HF", "H₂O"], "about": "Plane-wave PAW DFT on slabs in VASP 6.6.1, with no zero-point terms. A learned potential proposed the structures, r²SCAN+rVV10 converged them, and any other method is a single point on those. Where 17 saddles from the same search were set against experiments, mostly for small molecules on silicon and metals, r²SCAN+rVV10's energy from the gas was off by 0.38 eV on average (70% of their mean size), and too low in 16. Against seven measured activation energies of eliminations from silanes, halodisilanes and germanes in the gas, r²SCAN+rVV10 with zero-point terms was off by 0.18 eV on average (8%), and missed our mark on the changes between like reactions (0.28 eV off, or about 100% of their mean size). On those molecules ωB97M-V (7%) and CCSD(T) (5%) met our marks. The highest step of one atom's removal didn't predict the measured activation energies of eight whole etches of Si and SiO₂, and missed our mark. Three of those, all by halogens or their atoms, had a stage for which no path to a stable product was found, and the other five were off by 0.8 eV on average (about 80%). These checks, and any counts of repeated searches, are from calculations in our DFT code, another code. The quickest 26 of 28 steps that were searched afresh in both codes had the same sort of outcome, though in one a search found only a part of the path. Their r²SCAN+rVV10 barriers and other energies differed by a mean 0.018 eV (under 2%), and by at most 0.05 eV but for two reaction energies (0.13 and 0.28 eV), whose searches probably found different products. The other 2 weren't compared. RPBE has no dispersion term, so can put a state that dispersion binds, as it does a large adsorbed molecule, far too high. The methods' agreement is therefore also counted without it. A value “on a cluster” is a hybrid's on the slab, corrected to the named method on a cluster that is cut from it, and so isn't independent of that hybrid's."}, {"for": ["F₂", "NF₃"], "about": "Plane-wave PAW DFT on slabs in VASP 6.6.1, with no zero-point terms. A learned potential proposed the structures, r²SCAN+rVV10 converged them, and any other method is a single point on those. Where 17 saddles from the same search were set against experiments, mostly for small molecules on silicon and metals, r²SCAN+rVV10's energy from the gas was off by 0.38 eV on average (70% of their mean size), and too low in 16. Against seven measured activation energies of eliminations from silanes, halodisilanes and germanes in the gas, r²SCAN+rVV10 with zero-point terms was off by 0.18 eV on average (8%), and missed our mark on the changes between like reactions (0.28 eV off, or about 100% of their mean size). On those molecules ωB97M-V (7%) and CCSD(T) (5%) met our marks. The highest step of one atom's removal didn't predict the measured activation energies of eight whole etches of Si and SiO₂, and missed our mark. Three of those, all by halogens or their atoms, had a stage for which no path to a stable product was found, and the other five were off by 0.8 eV on average (about 80%). These checks, and any counts of repeated searches, are from calculations in our DFT code, another code. The quickest 26 of 28 steps that were searched afresh in both codes had the same sort of outcome, though in one a search found only a part of the path. Their r²SCAN+rVV10 barriers and other energies differed by a mean 0.018 eV (under 2%), and by at most 0.05 eV but for two reaction energies (0.13 and 0.28 eV), whose searches probably found different products. The other 2 weren't compared. RPBE has no dispersion term, so can put a state that dispersion binds, as it does a large adsorbed molecule, far too high. The methods' agreement is therefore also counted without it."}], "members": [{"member": "CF₄", "note": "Its own record lists a doubt.", "r²SCAN+rVV10": 3.48, "CCSD(T) on a cluster": 3.88, "HSE06-D3(BJ)": 3.83, "rev-vdW-DF2": 3.46, "RPBE": 4.46, "ωB97M-V on a cluster": 3.69}, {"member": "CHF₃", "note": "Its own record lists a doubt.", "r²SCAN+rVV10": 2.92, "CCSD(T) on a cluster": 3.37, "HSE06-D3(BJ)": 3.33, "rev-vdW-DF2": 2.95, "RPBE": 3.83, "ωB97M-V on a cluster": 3.2}, {"member": "CH₃F", "note": "Its own record lists a doubt.", "r²SCAN+rVV10": 2.69, "CCSD(T) on a cluster": 3.1, "HSE06-D3(BJ)": 3.05, "rev-vdW-DF2": 2.74, "RPBE": 3.6, "ωB97M-V on a cluster": 2.92}, {"member": "COF₂", "note": "Its own record lists a doubt.", "r²SCAN+rVV10": 2.15, "CCSD(T) on a cluster": 2.68, "HSE06-D3(BJ)": 2.6, "rev-vdW-DF2": 2.23, "RPBE": 3.32, "ωB97M-V on a cluster": 2.54}, {"member": "ClF₃", "note": "Its own record lists a doubt.", "r²SCAN+rVV10": 1.11, "CCSD(T) on a cluster": 1.41, "HSE06-D3(BJ)": 1.38, "rev-vdW-DF2": 1.25, "RPBE": 2.25, "ωB97M-V on a cluster": 1.36}, {"member": "FNO", "note": "Its own record lists a doubt. In r²SCAN+rVV10 its surface after the step lies 0.22 eV above the lowest product found, so a better way to the gas may need up to that much less.", "r²SCAN+rVV10": 0.61, "CCSD(T) on a cluster": 0.62, "HSE06-D3(BJ)": 0.73, "rev-vdW-DF2": 0.6, "RPBE": 1.22, "ωB97M-V on a cluster": 0.68}, {"member": "F₂", "note": "No path was found. A search for the etchant's first reaction there has a record of its own."}, {"member": "HCl", "note": "Its own record lists a doubt.", "r²SCAN+rVV10": 1.34, "CCSD(T) on a cluster": 1.72, "HSE06-D3(BJ)": 1.47, "rev-vdW-DF2": 1.34, "RPBE": 1.95, "ωB97M-V on a cluster": 1.56}, {"member": "HF", "note": "Its own record lists a doubt.", "r²SCAN+rVV10": 1.09, "HSE06-D3(BJ)": 1.22, "rev-vdW-DF2": 1.1, "RPBE": 1.37}, {"member": "H₂O", "note": "Its own record lists a doubt.", "r²SCAN+rVV10": 1.14, "CCSD(T) on a cluster": 1.41, "HSE06-D3(BJ)": 1.25, "rev-vdW-DF2": 1.13, "RPBE": 1.58, "ωB97M-V on a cluster": 1.28}, {"member": "NF₃", "note": "No path was found."}], "agreement": {"margin": 0.03, "all methods but CCSD(T) on a cluster and RPBE and ωB97M-V on a cluster": {"on_each_member's_sign": {"agree": 9, "disagree": 0}, "on_each_pair's_order": {"agree": 33, "disagree": 0, "too_close_to_tell": 3}}, "all methods": {"on_each_member's_sign": {"agree": 9, "disagree": 0}, "on_each_pair's_order": {"agree": 32, "disagree": 1, "too_close_to_tell": 3}}, "HSE06-D3(BJ) against r²SCAN+rVV10": {"on_each_member's_sign": {"agree": 9, "disagree": 0}, "on_each_pair's_order": {"agree": 33, "disagree": 0, "too_close_to_tell": 3}, "mean_difference": 0.259, "mean_absolute_difference_as_percent_of_the_mean_size": 14.1, "mean_absolute_difference_in_changes_between_members_as_percent_of_their_mean_size": 13.8}, "rev-vdW-DF2 against r²SCAN+rVV10": {"on_each_member's_sign": {"agree": 9, "disagree": 0}, "on_each_pair's_order": {"agree": 33, "disagree": 0, "too_close_to_tell": 3}, "mean_difference": 0.03, "mean_absolute_difference_as_percent_of_the_mean_size": 2.1, "mean_absolute_difference_in_changes_between_members_as_percent_of_their_mean_size": 5.0}, "RPBE against r²SCAN+rVV10": {"on_each_member's_sign": {"agree": 9, "disagree": 0}, "on_each_pair's_order": {"agree": 33, "disagree": 1, "too_close_to_tell": 2}, "mean_difference": 0.783, "mean_absolute_difference_as_percent_of_the_mean_size": 42.6, "mean_absolute_difference_in_changes_between_members_as_percent_of_their_mean_size": 31.7}, "CCSD(T) on a cluster against r²SCAN+rVV10": {"on_each_member's_sign": {"agree": 8, "disagree": 0}, "on_each_pair's_order": {"agree": 27, "disagree": 0, "too_close_to_tell": 1}, "mean_difference": 0.344, "mean_absolute_difference_as_percent_of_the_mean_size": 17.8, "mean_absolute_difference_in_changes_between_members_as_percent_of_their_mean_size": 14.1}, "ωB97M-V on a cluster against r²SCAN+rVV10": {"on_each_member's_sign": {"agree": 8, "disagree": 0}, "on_each_pair's_order": {"agree": 27, "disagree": 0, "too_close_to_tell": 1}, "mean_difference": 0.224, "mean_absolute_difference_as_percent_of_the_mean_size": 11.6, "mean_absolute_difference_in_changes_between_members_as_percent_of_their_mean_size": 8.9}}}, {"quantity": "the saddle's energy from the gas, in eV", "methods_and_checks": [{"for": ["CF₄", "CHF₃", "CH₃F", "COF₂", "ClF₃", "FNO", "HCl", "HF", "H₂O"], "about": "Plane-wave PAW DFT on slabs in VASP 6.6.1, with no zero-point terms. A learned potential proposed the structures, r²SCAN+rVV10 converged them, and any other method is a single point on those. Where 17 saddles from the same search were set against experiments, mostly for small molecules on silicon and metals, r²SCAN+rVV10's energy from the gas was off by 0.38 eV on average (70% of their mean size), and too low in 16. Against seven measured activation energies of eliminations from silanes, halodisilanes and germanes in the gas, r²SCAN+rVV10 with zero-point terms was off by 0.18 eV on average (8%), and missed our mark on the changes between like reactions (0.28 eV off, or about 100% of their mean size). On those molecules ωB97M-V (7%) and CCSD(T) (5%) met our marks. The highest step of one atom's removal didn't predict the measured activation energies of eight whole etches of Si and SiO₂, and missed our mark. Three of those, all by halogens or their atoms, had a stage for which no path to a stable product was found, and the other five were off by 0.8 eV on average (about 80%). These checks, and any counts of repeated searches, are from calculations in our DFT code, another code. The quickest 26 of 28 steps that were searched afresh in both codes had the same sort of outcome, though in one a search found only a part of the path. Their r²SCAN+rVV10 barriers and other energies differed by a mean 0.018 eV (under 2%), and by at most 0.05 eV but for two reaction energies (0.13 and 0.28 eV), whose searches probably found different products. The other 2 weren't compared. RPBE has no dispersion term, so can put a state that dispersion binds, as it does a large adsorbed molecule, far too high. The methods' agreement is therefore also counted without it. A value “on a cluster” is a hybrid's on the slab, corrected to the named method on a cluster that is cut from it, and so isn't independent of that hybrid's."}, {"for": ["F₂", "NF₃"], "about": "Plane-wave PAW DFT on slabs in VASP 6.6.1, with no zero-point terms. A learned potential proposed the structures, r²SCAN+rVV10 converged them, and any other method is a single point on those. Where 17 saddles from the same search were set against experiments, mostly for small molecules on silicon and metals, r²SCAN+rVV10's energy from the gas was off by 0.38 eV on average (70% of their mean size), and too low in 16. Against seven measured activation energies of eliminations from silanes, halodisilanes and germanes in the gas, r²SCAN+rVV10 with zero-point terms was off by 0.18 eV on average (8%), and missed our mark on the changes between like reactions (0.28 eV off, or about 100% of their mean size). On those molecules ωB97M-V (7%) and CCSD(T) (5%) met our marks. The highest step of one atom's removal didn't predict the measured activation energies of eight whole etches of Si and SiO₂, and missed our mark. Three of those, all by halogens or their atoms, had a stage for which no path to a stable product was found, and the other five were off by 0.8 eV on average (about 80%). These checks, and any counts of repeated searches, are from calculations in our DFT code, another code. The quickest 26 of 28 steps that were searched afresh in both codes had the same sort of outcome, though in one a search found only a part of the path. Their r²SCAN+rVV10 barriers and other energies differed by a mean 0.018 eV (under 2%), and by at most 0.05 eV but for two reaction energies (0.13 and 0.28 eV), whose searches probably found different products. The other 2 weren't compared. RPBE has no dispersion term, so can put a state that dispersion binds, as it does a large adsorbed molecule, far too high. The methods' agreement is therefore also counted without it."}], "members": [{"member": "CF₄", "note": "Its own record lists a doubt.", "r²SCAN+rVV10": 3.23, "CCSD(T) on a cluster": 3.76, "HSE06-D3(BJ)": 3.72, "rev-vdW-DF2": 3.32, "RPBE": 4.46, "ωB97M-V on a cluster": 3.58}, {"member": "CHF₃", "note": "Its own record lists a doubt.", "r²SCAN+rVV10": 2.57, "CCSD(T) on a cluster": 3.12, "HSE06-D3(BJ)": 3.08, "rev-vdW-DF2": 2.68, "RPBE": 3.83, "ωB97M-V on a cluster": 2.95}, {"member": "CH₃F", "note": "Its own record lists a doubt.", "r²SCAN+rVV10": 2.34, "CCSD(T) on a cluster": 2.76, "HSE06-D3(BJ)": 2.71, "rev-vdW-DF2": 2.39, "RPBE": 3.45, "ωB97M-V on a cluster": 2.58}, {"member": "COF₂", "note": "Its own record lists a doubt.", "r²SCAN+rVV10": 1.79, "CCSD(T) on a cluster": 2.36, "HSE06-D3(BJ)": 2.29, "rev-vdW-DF2": 1.93, "RPBE": 3.26, "ωB97M-V on a cluster": 2.22}, {"member": "ClF₃", "note": "Its own record lists a doubt.", "r²SCAN+rVV10": 0.64, "CCSD(T) on a cluster": 1.06, "HSE06-D3(BJ)": 1.04, "rev-vdW-DF2": 0.79, "RPBE": 2.15, "ωB97M-V on a cluster": 1.03}, {"member": "FNO", "note": "Its own record lists a doubt.", "r²SCAN+rVV10": 0.08, "CCSD(T) on a cluster": 0.26, "HSE06-D3(BJ)": 0.38, "rev-vdW-DF2": 0.21, "RPBE": 0.95, "ωB97M-V on a cluster": 0.33}, {"member": "F₂", "note": "No path was found. A search for the etchant's first reaction there has a record of its own."}, {"member": "HCl", "note": "Its own record lists a doubt.", "r²SCAN+rVV10": 1.08, "CCSD(T) on a cluster": 1.51, "HSE06-D3(BJ)": 1.25, "rev-vdW-DF2": 1.13, "RPBE": 1.95, "ωB97M-V on a cluster": 1.34}, {"member": "HF", "note": "Its own record lists a doubt.", "r²SCAN+rVV10": 0.6, "CCSD(T) on a cluster": 0.97, "HSE06-D3(BJ)": 0.82, "rev-vdW-DF2": 0.69, "RPBE": 1.32, "ωB97M-V on a cluster": 0.82}, {"member": "H₂O", "note": "Its own record lists a doubt.", "r²SCAN+rVV10": 0.55, "CCSD(T) on a cluster": 0.86, "HSE06-D3(BJ)": 0.69, "rev-vdW-DF2": 0.56, "RPBE": 1.2, "ωB97M-V on a cluster": 0.73}, {"member": "NF₃", "note": "No path was found."}], "agreement": {"margin": 0.03, "all methods but CCSD(T) on a cluster and RPBE and ωB97M-V on a cluster": {"on_each_member's_sign": {"agree": 9, "disagree": 0}, "on_each_pair's_order": {"agree": 36, "disagree": 0}}, "all methods": {"on_each_member's_sign": {"agree": 9, "disagree": 0}, "on_each_pair's_order": {"agree": 35, "disagree": 1}}, "HSE06-D3(BJ) against r²SCAN+rVV10": {"on_each_member's_sign": {"agree": 9, "disagree": 0}, "on_each_pair's_order": {"agree": 36, "disagree": 0}, "mean_difference": 0.344, "mean_absolute_difference_as_percent_of_the_mean_size": 24.1, "mean_absolute_difference_in_changes_between_members_as_percent_of_their_mean_size": 13.4}, "rev-vdW-DF2 against r²SCAN+rVV10": {"on_each_member's_sign": {"agree": 9, "disagree": 0}, "on_each_pair's_order": {"agree": 36, "disagree": 0}, "mean_difference": 0.0911, "mean_absolute_difference_as_percent_of_the_mean_size": 6.4, "mean_absolute_difference_in_changes_between_members_as_percent_of_their_mean_size": 4.3}, "CCSD(T) on a cluster against r²SCAN+rVV10": {"on_each_member's_sign": {"agree": 9, "disagree": 0}, "on_each_pair's_order": {"agree": 36, "disagree": 0}, "mean_difference": 0.42, "mean_absolute_difference_as_percent_of_the_mean_size": 29.3, "mean_absolute_difference_in_changes_between_members_as_percent_of_their_mean_size": 11.2}, "RPBE against r²SCAN+rVV10": {"on_each_member's_sign": {"agree": 9, "disagree": 0}, "on_each_pair's_order": {"agree": 35, "disagree": 1}, "mean_difference": 1.08, "mean_absolute_difference_as_percent_of_the_mean_size": 75.2, "mean_absolute_difference_in_changes_between_members_as_percent_of_their_mean_size": 29.3}, "ωB97M-V on a cluster against r²SCAN+rVV10": {"on_each_member's_sign": {"agree": 9, "disagree": 0}, "on_each_pair's_order": {"agree": 36, "disagree": 0}, "mean_difference": 0.3, "mean_absolute_difference_as_percent_of_the_mean_size": 21.0, "mean_absolute_difference_in_changes_between_members_as_percent_of_their_mean_size": 8.1}}}, {"quantity": "the adsorption energy, in eV", "methods_and_checks": [{"for": ["CF₄", "CHF₃", "CH₃F", "COF₂", "ClF₃", "FNO", "HCl", "HF", "H₂O"], "about": "Plane-wave PAW DFT on slabs in VASP 6.6.1, with no zero-point terms. A learned potential proposed the structures, r²SCAN+rVV10 converged them, and any other method is a single point on those. Where 17 saddles from the same search were set against experiments, mostly for small molecules on silicon and metals, r²SCAN+rVV10's energy from the gas was off by 0.38 eV on average (70% of their mean size), and too low in 16. Against seven measured activation energies of eliminations from silanes, halodisilanes and germanes in the gas, r²SCAN+rVV10 with zero-point terms was off by 0.18 eV on average (8%), and missed our mark on the changes between like reactions (0.28 eV off, or about 100% of their mean size). On those molecules ωB97M-V (7%) and CCSD(T) (5%) met our marks. The highest step of one atom's removal didn't predict the measured activation energies of eight whole etches of Si and SiO₂, and missed our mark. Three of those, all by halogens or their atoms, had a stage for which no path to a stable product was found, and the other five were off by 0.8 eV on average (about 80%). These checks, and any counts of repeated searches, are from calculations in our DFT code, another code. The quickest 26 of 28 steps that were searched afresh in both codes had the same sort of outcome, though in one a search found only a part of the path. Their r²SCAN+rVV10 barriers and other energies differed by a mean 0.018 eV (under 2%), and by at most 0.05 eV but for two reaction energies (0.13 and 0.28 eV), whose searches probably found different products. The other 2 weren't compared. RPBE has no dispersion term, so can put a state that dispersion binds, as it does a large adsorbed molecule, far too high. The methods' agreement is therefore also counted without it. A value “on a cluster” is a hybrid's on the slab, corrected to the named method on a cluster that is cut from it, and so isn't independent of that hybrid's."}, {"for": ["F₂", "NF₃"], "about": "Plane-wave PAW DFT on slabs in VASP 6.6.1, with no zero-point terms. A learned potential proposed the structures, r²SCAN+rVV10 converged them, and any other method is a single point on those. Where 17 saddles from the same search were set against experiments, mostly for small molecules on silicon and metals, r²SCAN+rVV10's energy from the gas was off by 0.38 eV on average (70% of their mean size), and too low in 16. Against seven measured activation energies of eliminations from silanes, halodisilanes and germanes in the gas, r²SCAN+rVV10 with zero-point terms was off by 0.18 eV on average (8%), and missed our mark on the changes between like reactions (0.28 eV off, or about 100% of their mean size). On those molecules ωB97M-V (7%) and CCSD(T) (5%) met our marks. The highest step of one atom's removal didn't predict the measured activation energies of eight whole etches of Si and SiO₂, and missed our mark. Three of those, all by halogens or their atoms, had a stage for which no path to a stable product was found, and the other five were off by 0.8 eV on average (about 80%). These checks, and any counts of repeated searches, are from calculations in our DFT code, another code. The quickest 26 of 28 steps that were searched afresh in both codes had the same sort of outcome, though in one a search found only a part of the path. Their r²SCAN+rVV10 barriers and other energies differed by a mean 0.018 eV (under 2%), and by at most 0.05 eV but for two reaction energies (0.13 and 0.28 eV), whose searches probably found different products. The other 2 weren't compared. RPBE has no dispersion term, so can put a state that dispersion binds, as it does a large adsorbed molecule, far too high. The methods' agreement is therefore also counted without it."}], "members": [{"member": "CF₄", "note": "Its own record lists a doubt.", "r²SCAN+rVV10": -0.25, "CCSD(T) on a cluster": -0.11, "HSE06-D3(BJ)": -0.11, "rev-vdW-DF2": -0.14, "RPBE": 0.26, "ωB97M-V on a cluster": -0.11}, {"member": "CHF₃", "note": "Its own record lists a doubt.", "r²SCAN+rVV10": -0.34, "CCSD(T) on a cluster": -0.25, "HSE06-D3(BJ)": -0.25, "rev-vdW-DF2": -0.27, "RPBE": 0.14, "ωB97M-V on a cluster": -0.25}, {"member": "CH₃F", "note": "Its own record lists a doubt.", "r²SCAN+rVV10": -0.35, "CCSD(T) on a cluster": -0.34, "HSE06-D3(BJ)": -0.34, "rev-vdW-DF2": -0.35, "RPBE": -0.16, "ωB97M-V on a cluster": -0.34}, {"member": "COF₂", "note": "Its own record lists a doubt.", "r²SCAN+rVV10": -0.36, "CCSD(T) on a cluster": -0.32, "HSE06-D3(BJ)": -0.31, "rev-vdW-DF2": -0.31, "RPBE": -0.06, "ωB97M-V on a cluster": -0.32}, {"member": "ClF₃", "note": "Its own record lists a doubt.", "r²SCAN+rVV10": -0.48, "CCSD(T) on a cluster": -0.35, "HSE06-D3(BJ)": -0.34, "rev-vdW-DF2": -0.46, "RPBE": -0.09, "ωB97M-V on a cluster": -0.33}, {"member": "FNO", "note": "Its own record lists a doubt.", "r²SCAN+rVV10": -0.4, "CCSD(T) on a cluster": -0.37, "HSE06-D3(BJ)": -0.35, "rev-vdW-DF2": -0.39, "RPBE": -0.26, "ωB97M-V on a cluster": -0.34}, {"member": "F₂", "note": "Its own record lists a doubt. A search for the etchant's first reaction there has a record of its own.", "r²SCAN+rVV10": -0.2, "HSE06-D3(BJ)": -0.05, "rev-vdW-DF2": -0.13, "RPBE": 0.22}, {"member": "HCl", "note": "Its own record lists a doubt.", "r²SCAN+rVV10": -0.26, "CCSD(T) on a cluster": -0.21, "HSE06-D3(BJ)": -0.23, "rev-vdW-DF2": -0.21, "RPBE": 0.19, "ωB97M-V on a cluster": -0.22}, {"member": "HF", "note": "Its own record lists a doubt.", "r²SCAN+rVV10": -0.49, "HSE06-D3(BJ)": -0.4, "rev-vdW-DF2": -0.41, "RPBE": -0.05}, {"member": "H₂O", "note": "Its own record lists a doubt.", "r²SCAN+rVV10": -0.59, "CCSD(T) on a cluster": -0.55, "HSE06-D3(BJ)": -0.56, "rev-vdW-DF2": -0.57, "RPBE": -0.37, "ωB97M-V on a cluster": -0.55}, {"member": "NF₃", "note": "Its own record lists a doubt.", "r²SCAN+rVV10": -0.31, "HSE06-D3(BJ)": -0.17, "rev-vdW-DF2": -0.21, "RPBE": 0.28}], "agreement": {"margin": 0.03, "all methods but CCSD(T) on a cluster and RPBE and ωB97M-V on a cluster": {"on_each_member's_sign": {"agree": 11, "disagree": 0}, "on_each_pair's_order": {"agree": 41, "disagree": 2, "too_close_to_tell": 12}}, "all methods": {"on_each_member's_sign": {"agree": 6, "disagree": 5}, "on_each_pair's_order": {"agree": 35, "disagree": 8, "too_close_to_tell": 12}}, "HSE06-D3(BJ) against r²SCAN+rVV10": {"on_each_member's_sign": {"agree": 11, "disagree": 0}, "on_each_pair's_order": {"agree": 43, "disagree": 1, "too_close_to_tell": 11}, "mean_difference": 0.0836, "mean_absolute_difference_as_percent_of_the_mean_size": 22.8, "mean_absolute_difference_in_changes_between_members_as_percent_of_their_mean_size": 44.8}, "rev-vdW-DF2 against r²SCAN+rVV10": {"on_each_member's_sign": {"agree": 11, "disagree": 0}, "on_each_pair's_order": {"agree": 46, "disagree": 0, "too_close_to_tell": 9}, "mean_difference": 0.0527, "mean_absolute_difference_as_percent_of_the_mean_size": 14.4, "mean_absolute_difference_in_changes_between_members_as_percent_of_their_mean_size": 32.1}, "RPBE against r²SCAN+rVV10": {"on_each_member's_sign": {"agree": 6, "disagree": 5}, "on_each_pair's_order": {"agree": 38, "disagree": 7, "too_close_to_tell": 10}, "mean_difference": 0.375, "mean_absolute_difference_as_percent_of_the_mean_size": 102.5, "mean_absolute_difference_in_changes_between_members_as_percent_of_their_mean_size": 123.6}, "CCSD(T) on a cluster against r²SCAN+rVV10": {"on_each_member's_sign": {"agree": 8, "disagree": 0}, "on_each_pair's_order": {"agree": 20, "disagree": 0, "too_close_to_tell": 8}, "mean_difference": 0.0662, "mean_absolute_difference_as_percent_of_the_mean_size": 17.5, "mean_absolute_difference_in_changes_between_members_as_percent_of_their_mean_size": 42.8}, "ωB97M-V on a cluster against r²SCAN+rVV10": {"on_each_member's_sign": {"agree": 8, "disagree": 0}, "on_each_pair's_order": {"agree": 18, "disagree": 0, "too_close_to_tell": 10}, "mean_difference": 0.0712, "mean_absolute_difference_as_percent_of_the_mean_size": 18.8, "mean_absolute_difference_in_changes_between_members_as_percent_of_their_mean_size": 45.0}}}, {"quantity": "the reaction energy, in eV", "methods_and_checks": [{"for": ["CF₄", "CHF₃", "CH₃F", "COF₂", "ClF₃", "FNO", "HCl", "HF", "H₂O"], "about": "Plane-wave PAW DFT on slabs in VASP 6.6.1, with no zero-point terms. A learned potential proposed the structures, r²SCAN+rVV10 converged them, and any other method is a single point on those. Where 17 saddles from the same search were set against experiments, mostly for small molecules on silicon and metals, r²SCAN+rVV10's energy from the gas was off by 0.38 eV on average (70% of their mean size), and too low in 16. Against seven measured activation energies of eliminations from silanes, halodisilanes and germanes in the gas, r²SCAN+rVV10 with zero-point terms was off by 0.18 eV on average (8%), and missed our mark on the changes between like reactions (0.28 eV off, or about 100% of their mean size). On those molecules ωB97M-V (7%) and CCSD(T) (5%) met our marks. The highest step of one atom's removal didn't predict the measured activation energies of eight whole etches of Si and SiO₂, and missed our mark. Three of those, all by halogens or their atoms, had a stage for which no path to a stable product was found, and the other five were off by 0.8 eV on average (about 80%). These checks, and any counts of repeated searches, are from calculations in our DFT code, another code. The quickest 26 of 28 steps that were searched afresh in both codes had the same sort of outcome, though in one a search found only a part of the path. Their r²SCAN+rVV10 barriers and other energies differed by a mean 0.018 eV (under 2%), and by at most 0.05 eV but for two reaction energies (0.13 and 0.28 eV), whose searches probably found different products. The other 2 weren't compared. RPBE has no dispersion term, so can put a state that dispersion binds, as it does a large adsorbed molecule, far too high. The methods' agreement is therefore also counted without it. A value “on a cluster” is a hybrid's on the slab, corrected to the named method on a cluster that is cut from it, and so isn't independent of that hybrid's."}, {"for": ["F₂", "NF₃"], "about": "Plane-wave PAW DFT on slabs in VASP 6.6.1, with no zero-point terms. A learned potential proposed the structures, r²SCAN+rVV10 converged them, and any other method is a single point on those. Where 17 saddles from the same search were set against experiments, mostly for small molecules on silicon and metals, r²SCAN+rVV10's energy from the gas was off by 0.38 eV on average (70% of their mean size), and too low in 16. Against seven measured activation energies of eliminations from silanes, halodisilanes and germanes in the gas, r²SCAN+rVV10 with zero-point terms was off by 0.18 eV on average (8%), and missed our mark on the changes between like reactions (0.28 eV off, or about 100% of their mean size). On those molecules ωB97M-V (7%) and CCSD(T) (5%) met our marks. The highest step of one atom's removal didn't predict the measured activation energies of eight whole etches of Si and SiO₂, and missed our mark. Three of those, all by halogens or their atoms, had a stage for which no path to a stable product was found, and the other five were off by 0.8 eV on average (about 80%). These checks, and any counts of repeated searches, are from calculations in our DFT code, another code. The quickest 26 of 28 steps that were searched afresh in both codes had the same sort of outcome, though in one a search found only a part of the path. Their r²SCAN+rVV10 barriers and other energies differed by a mean 0.018 eV (under 2%), and by at most 0.05 eV but for two reaction energies (0.13 and 0.28 eV), whose searches probably found different products. The other 2 weren't compared. RPBE has no dispersion term, so can put a state that dispersion binds, as it does a large adsorbed molecule, far too high. The methods' agreement is therefore also counted without it."}], "members": [{"member": "CF₄", "note": "Its own record lists a doubt.", "r²SCAN+rVV10": -0.08, "CCSD(T) on a cluster": 0.02, "HSE06-D3(BJ)": 0.08, "rev-vdW-DF2": -0.12, "RPBE": -0.14, "ωB97M-V on a cluster": 0.04}, {"member": "CHF₃", "note": "Its own record lists a doubt. It's to the lowest product found. The path's own is +0.05 eV in r²SCAN+rVV10.", "r²SCAN+rVV10": -0.13, "HSE06-D3(BJ)": 0.03, "rev-vdW-DF2": -0.16, "RPBE": -0.17}, {"member": "CH₃F", "note": "Its own record lists a doubt.", "r²SCAN+rVV10": -0.05, "CCSD(T) on a cluster": -0.06, "HSE06-D3(BJ)": -0.01, "rev-vdW-DF2": -0.13, "RPBE": -0.34, "ωB97M-V on a cluster": -0.02}, {"member": "COF₂", "note": "Its own record lists a doubt. It's to the lowest product found. The path's own is +0.11 eV in r²SCAN+rVV10.", "r²SCAN+rVV10": -0.4, "HSE06-D3(BJ)": -0.3, "rev-vdW-DF2": -0.41, "RPBE": -0.47}, {"member": "ClF₃", "note": "Its own record lists a doubt. It's to the lowest product found. The path's own is +0.38 eV in r²SCAN+rVV10.", "r²SCAN+rVV10": -0.67, "HSE06-D3(BJ)": -0.52, "rev-vdW-DF2": -0.65, "RPBE": -0.51}, {"member": "FNO", "note": "Its own record lists a doubt. It's to the lowest product found. The path's own is +0.21 eV in r²SCAN+rVV10.", "r²SCAN+rVV10": -0.01, "HSE06-D3(BJ)": 0.05, "rev-vdW-DF2": -0.06, "RPBE": -0.34}, {"member": "F₂", "note": "Its own record lists a doubt. A search for the etchant's first reaction there has a record of its own.", "r²SCAN+rVV10": -0.95, "HSE06-D3(BJ)": -0.81, "rev-vdW-DF2": -0.99, "RPBE": -1.41}, {"member": "HCl", "note": "Its own record lists a doubt.", "r²SCAN+rVV10": 0.51, "CCSD(T) on a cluster": 0.62, "HSE06-D3(BJ)": 0.51, "rev-vdW-DF2": 0.39, "RPBE": -0.13, "ωB97M-V on a cluster": 0.55}, {"member": "HF", "note": "Its own record lists a doubt.", "r²SCAN+rVV10": -0.04, "CCSD(T) on a cluster": 0.02, "HSE06-D3(BJ)": 0.03, "rev-vdW-DF2": -0.1, "RPBE": -0.61, "ωB97M-V on a cluster": 0.01}, {"member": "H₂O", "note": "Its own record lists a doubt.", "r²SCAN+rVV10": 0.31, "CCSD(T) on a cluster": 0.38, "HSE06-D3(BJ)": 0.34, "rev-vdW-DF2": 0.22, "RPBE": -0.26, "ωB97M-V on a cluster": 0.34}, {"member": "NF₃", "note": "Its own record lists a doubt.", "r²SCAN+rVV10": -0.32, "HSE06-D3(BJ)": -0.23, "rev-vdW-DF2": -0.41, "RPBE": -0.61}], "agreement": {"margin": 0.03, "all methods but CCSD(T) on a cluster and RPBE and ωB97M-V on a cluster": {"on_each_member's_sign": {"agree": 6, "disagree": 2, "too_close_to_tell": 3}, "on_each_pair's_order": {"agree": 46, "disagree": 2, "too_close_to_tell": 7}}, "all methods": {"on_each_member's_sign": {"agree": 4, "disagree": 4, "too_close_to_tell": 3}, "on_each_pair's_order": {"agree": 37, "disagree": 12, "too_close_to_tell": 6}}, "HSE06-D3(BJ) against r²SCAN+rVV10": {"on_each_member's_sign": {"agree": 6, "disagree": 1, "too_close_to_tell": 4}, "on_each_pair's_order": {"agree": 47, "disagree": 2, "too_close_to_tell": 6}, "mean_difference": 0.0909, "mean_absolute_difference_as_percent_of_the_mean_size": 28.8, "mean_absolute_difference_in_changes_between_members_as_percent_of_their_mean_size": 14.1}, "rev-vdW-DF2 against r²SCAN+rVV10": {"on_each_member's_sign": {"agree": 10, "disagree": 0, "too_close_to_tell": 1}, "on_each_pair's_order": {"agree": 49, "disagree": 0, "too_close_to_tell": 6}, "mean_difference": -0.0536, "mean_absolute_difference_as_percent_of_the_mean_size": 18.2, "mean_absolute_difference_in_changes_between_members_as_percent_of_their_mean_size": 10.0}, "RPBE against r²SCAN+rVV10": {"on_each_member's_sign": {"agree": 8, "disagree": 2, "too_close_to_tell": 1}, "on_each_pair's_order": {"agree": 37, "disagree": 11, "too_close_to_tell": 7}, "mean_difference": -0.287, "mean_absolute_difference_as_percent_of_the_mean_size": 100.3, "mean_absolute_difference_in_changes_between_members_as_percent_of_their_mean_size": 65.0}, "CCSD(T) on a cluster against r²SCAN+rVV10": {"on_each_member's_sign": {"agree": 3, "disagree": 0, "too_close_to_tell": 2}, "on_each_pair's_order": {"agree": 7, "disagree": 0, "too_close_to_tell": 3}, "mean_difference": 0.066, "mean_absolute_difference_as_percent_of_the_mean_size": 35.4, "mean_absolute_difference_in_changes_between_members_as_percent_of_their_mean_size": 18.2}, "ωB97M-V on a cluster against r²SCAN+rVV10": {"on_each_member's_sign": {"agree": 2, "disagree": 1, "too_close_to_tell": 2}, "on_each_pair's_order": {"agree": 7, "disagree": 0, "too_close_to_tell": 3}, "mean_difference": 0.054, "mean_absolute_difference_as_percent_of_the_mean_size": 27.3, "mean_absolute_difference_in_changes_between_members_as_percent_of_their_mean_size": 13.0}}}]}